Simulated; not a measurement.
{"formula": "LiGaBr4", "space_group": "P2_1/c", "property": "orbital make-up of the electronic states", "method": {"name": "r²SCAN+rVV10, with Löwdin's projections of the states", "program": "our DFT code", "known_error": "In our tests on 61 crystals, our DFT code and VASP agreed within 0.05 eV on a centre and 1 point on a share nine times in ten, but another choice of orbitals often changes a share by 10 to 60% of itself, and typically moves a centre by 0.1 eV, or by 0.3 for an early metal's d and 0.7 for a metal's p."}, "notes": ["Our DFT code projects the states on free atoms' orbitals, made orthogonal by Löwdin's method, and our own script averages over energy, so counts and shares are approximate.", "A shell's centre is the mean energy of the middle 80% of its filled states, over all its element's atoms, and its marks are the means around their 10% and 90% points. Its count includes its share of the bonds, so a formally empty shell has one too.", "Energies are from the valence-band top, and states are counted down to −17 eV. A shell may have gaps between its marks, so its centre is a mean and needn't be a level. Weight in a distant band can pull a mark far out, and the centre too.", "The shares of the highest filled and the lowest empty state are means over any states that are degenerate with them. Those within 0.3 eV can differ, since a flatter band nearby can outweigh that state.", "The rest of the states lies in shells that aren't named, such as most elements' outer s, or in no orbital, as between the atoms. Most metals' empty p shells aren't projected on, so their neighbours' counts and shares take in part of that weight.", "These states are calculated without spin–orbit coupling, which would split Br 4p.", "The remaining notes are on the crystal's structure and ground state.", "The gap of a halide in r²SCAN+rVV10 is typically 25 to 35% too narrow, by our tests."], "structure": {"cell": {"a": 7.38, "b": 6.736, "c": 13.48, "beta": 92.85}, "sites": [["Li", "4e", 0.1482, 0.0088, 0.3733], ["Ga", "4e", 0.2984, 0.1772, 0.5998], ["Br", "4e", 0.0632, 0.1745, 0.187], ["Br", "4e", 0.1892, 0.6474, 0.067], ["Br", "4e", 0.3122, 0.1726, 0.945], ["Br", "4e", 0.4315, 0.6867, 0.8052]], "relaxed_in": "r²SCAN+rVV10", "starting_structure": "a calculated one from the Materials Project"}, "values": {"filled_shells": {"Ga 4s": {"electrons_per_atom": 1.0, "centre_eV": -6.89, "lower_mark_eV": -14.3, "upper_mark_eV": -5.3}, "Ga 4p": {"electrons_per_atom": 1.6, "centre_eV": null, "lower_mark_eV": null, "upper_mark_eV": -1.9}, "Br 4p": {"electrons_per_atom": 5.4, "centre_eV": -1.38, "lower_mark_eV": -3.4, "upper_mark_eV": -0.3}}, "shares_within_0.3_eV_of_the_valence_band_top_percent": {"Br 4p": 99, "the rest": 1}, "shares_within_0.3_eV_of_the_conduction_band_bottom_percent": {"Ga 4s": 42, "Br 4p": 39, "Ga 4p": 2, "the rest": 18}, "shares_of_the_highest_filled_state_percent": {"Br 4p": 99, "the rest": 1}, "shares_of_the_lowest_empty_state_percent": {"Ga 4s": 37, "Br 4p": 32, "Ga 4p": 1, "the rest": 29}}, "ground_state": {"method": "r²SCAN+rVV10", "program": "our DFT code", "energy_above_hull_meV_per_atom": 0, "magnetic_order": "none"}, "notes_on_the_results": {"notes": ["Part of Ga 4p lies far down, among the s bands, which pull its lower mark down to −14.0 eV, and can pull its centre too, which comes out at −5.95 eV, so neither is given as a value."]}, "run_times": {"this_property": ["Our DFT code, r²SCAN+rVV10 single point with density of states (24 atoms, 48 k-points, 360-point k-mesh for the density of states): 66 s on 16 vCPUs (AMD EPYC)."]}}